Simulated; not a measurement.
{"formula": "Mg6AuAl2", "space_group": "P-62m", "property": "Bader charges", "method": {"name": "r²SCAN, with Bader's analysis of the density", "program": "our DFT code", "known_error": "In our tests on over 100 crystals, our DFT code's and VASP's mean charges of an element differed by 0.01 e in the median, and by about 0.3 e at most, in perchlorates, where our DFT code's match a calculation with all the electrons."}, "notes": ["A Bader charge is not an oxidation state: in a salt it's usually smaller, and in an alloy it also counts how the atoms share the space.", "Our own script averages the atoms' charges, and gives any maximum of the density on a bond between two like atoms of a non-metal or metalloid to those atoms.", "Electrons between the atoms, as in an electride, count as an atom's unless the density has a maximum there.", "The values leave out spin–orbit coupling."], "structure": {"cell": {"a": 7.943, "c": 3.288}, "sites": [["Mg", "3f", 0.3748, 0, 0], ["Mg", "3g", 0.7249, 0, 0.5], ["Au", "1a", 0, 0, 0], ["Al", "2d", "1/3", "2/3", 0.5]], "relaxed_in": "r²SCAN", "starting_structure": "a calculated one from the Alexandria database"}, "values": {"mean_charges_e": {"Mg": 1.46, "Au": -3.35, "Al": -2.69}, "mean_basin_volumes_Å3": {"Mg": 7.5, "Au": 45.0, "Al": 44.7}}, "ground_state": {"method": "r²SCAN", "program": "our DFT code", "energy_above_hull_meV_per_atom": 34, "magnetic_order": "none"}, "run_times": {"this_property": ["Our DFT code, r²SCAN single point with Bader charges (9 atoms, 735 k-points): 19 s on 4 vCPUs (AMD EPYC)."]}}